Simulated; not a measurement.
{"material": "amorphous Fe₇₆B₁₄Co₁₀", "nominal_atomic_percent": {"B": 14.0, "Co": 10.0, "Fe": 76.0}, "how_its_cells_were_made": "The learned potential PET-OMat-S 1.0 cooled 4 melts of about 100 atoms (starting temperature 2500 to 2700 K) at 69 to 76 K/ps, with its pressure corrected to DFT's, to 45% of their starting temperature, and then to 300 K in a few ps. VASP, in r²SCAN at one k-point, with collinear spin from a ferromagnetic start, then relaxed each glass's atoms and volume at 0 K. So fast a quench leaves more disorder than a real glass has, and the composition may really crystallise or unmix.", "cell": "Number 2 of 4. One cell's values scatter about the glass's.", "atoms_in_the_cell": {"B": 14, "Co": 10, "Fe": 76}, "structure": {"method": "A learned potential's quench, relaxed in r²SCAN by VASP.", "cubic_cell_side_angstrom": 10.319, "positions_angstrom": {"B": [[3.46, 3.93, 8.61], [4.15, 8.66, 0.88], [1.12, 7.22, 1.18], [0.9, 9.53, 9.31], [6.24, 2.3, 9.57], [2.51, 0.01, 5.77], [0.01, 5.62, 3.84], [6.29, 3.79, 3.47], [2.42, 4.63, 2.05], [5.03, 6.82, 6.25], [4.84, 7.38, 10.27], [3.9, 6.81, 3.3], [7.9, 8.6, 9.49], [1.79, 0.37, 1.67]], "Co": [[9.89, 1.53, 9.04], [6.9, 9.69, 5.05], [8.97, 9.13, 6.0], [0.49, 4.22, 2.51], [5.11, 7.98, 4.47], [0.61, 9.83, 4.96], [3.05, 7.12, 7.09], [1.31, 1.85, 5.31], [4.29, 5.07, 7.11], [8.22, 7.17, 7.91]], "Fe": [[5.63, 5.64, 0.49], [8.91, 9.66, 3.49], [3.46, 5.75, 5.03], [4.93, 2.77, 7.42], [4.57, 9.03, 6.68], [2.06, 0.79, 9.84], [3.73, 1.74, 5.42], [0.32, 1.5, 2.99], [5.86, 5.75, 4.48], [9.79, 6.27, 9.36], [2.4, 8.2, 4.93], [0.85, 8.94, 2.69], [9.03, 1.4, 4.86], [8.94, 4.81, 0.95], [7.92, 9.16, 1.32], [4.51, 2.2, 2.8], [5.52, 7.43, 2.07], [1.24, 5.14, 0.37], [4.15, 2.15, 9.85], [6.08, 9.75, 2.69], [6.91, 9.25, 7.67], [0.3, 7.38, 7.03], [2.47, 3.56, 3.94], [1.73, 2.9, 9.02], [5.74, 7.05, 8.34], [6.11, 1.07, 0.91], [6.65, 1.66, 3.76], [10.19, 3.63, 4.72], [5.97, 9.12, 10.25], [8.32, 0.85, 7.09], [3.61, 6.04, 9.18], [1.58, 7.39, 9.28], [1.93, 9.11, 7.42], [7.52, 7.66, 3.46], [2.34, 2.49, 1.6], [7.86, 0.42, 9.56], [7.5, 3.35, 5.46], [2.07, 8.95, 0.61], [4.42, 4.84, 2.68], [6.06, 1.16, 6.17], [4.57, 10.19, 4.44], [0.08, 2.7, 0.81], [9.96, 2.87, 6.92], [3.36, 8.76, 2.76], [8.44, 3.34, 2.9], [3.62, 4.22, 0.44], [5.48, 0.57, 8.58], [5.5, 4.2, 9.11], [2.49, 3.5, 6.55], [3.77, 8.9, 9.08], [7.64, 5.1, 9.17], [6.23, 3.43, 1.33], [3.16, 0.95, 7.64], [3.88, 0.34, 1.25], [9.17, 5.18, 6.94], [0.61, 0.68, 7.17], [9.63, 6.82, 2.22], [8.3, 1.16, 1.99], [7.59, 2.92, 7.95], [9.85, 3.94, 9.06], [7.04, 7.45, 5.94], [2.46, 0.6, 3.61], [3.21, 6.7, 1.18], [10.0, 7.5, 4.64], [6.63, 5.18, 6.87], [1.48, 5.21, 8.01], [1.12, 5.59, 5.6], [8.39, 5.49, 4.53], [7.14, 5.48, 2.42], [10.19, 0.23, 0.74], [4.93, 3.61, 5.05], [1.8, 6.34, 3.13], [7.61, 6.96, 0.4], [9.86, 8.3, 0.21], [9.52, 9.23, 8.32], [8.11, 2.71, 0.06]]}}, "density": {"method": "The volume that VASP's r²SCAN gave after the learned potential's quench.", "known_error": "Against 31 measured amorphous metals it was 3% high on average, and its root-mean-square error in a change was 9%.", "g_per_cm3": 7.53}}